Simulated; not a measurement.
{"series": "Ru(CH3C(CH)C(CH2)CH3)*, on the clean faces of conductors", "what_changes": "the face", "about": "These values are gathered from the members' own records, and the series may have further members that aren't given here. A pair of members is compared in the methods that have both. The methods disagree on it if two put it in opposite orders, each by more than any stated margin, and it's otherwise too close to tell if one is within that margin. Signs are counted likewise. A percentage is null where the mean size is within the margin. Agreement between methods doesn't show that they're right.", "quantities": [{"quantity": "the energy of Ru(solid) + 6 CH4(g) → Ru(CH3C(CH)C(CH2)CH3)* + 7.5 H2(g), in eV", "methods_and_checks": ["Plane-wave PAW DFT. rev-vdW-DF2 made the structures and vibrations, from starts that learned potentials proposed, and r²SCAN+rVV10, optB88-vdW and RPBE are single points on those structures. optB88-vdW is close kin to rev-vdW-DF2, so their agreement shows little, and RPBE has no dispersion, so it binds large fragments too weakly. A star marks what is adsorbed. Each fragment is alone in its cell on a clean face, where a film that grows is crowded and rough. Energies are electronic, with no zero-point energy unless they say so. Against 9 binding energies of H, O and small molecules on Ru, Rh and Ir, derived from measurements, the mean absolute error was 0.33 eV (29% of the mean size) in rev-vdW-DF2, 0.49 (43%) in r²SCAN+rVV10, 0.33 (29%) in optB88-vdW and 0.29 (25%) in RPBE. In rev-vdW-DF2, all of them were too strong. RPBE's error is mostly that of NH₃ and two alkanes, which it binds too weakly or not at all. In rev-vdW-DF2, 7 differences between them of over 0.2 eV (0.61 on average) were 25% off, and 100% had the right sign. So rev-vdW-DF2 missed our pass mark (0.2 eV and 25%, with differences under 50% off and 85% right in sign). Trends between faces are barely tested. No measured case had a halogen, a precursor or a large ligand, or was on Mo or a compound. In all 26 whole reactions that were checked against tabulated enthalpies (of metal halides, carbonyls and RuO₄), all four methods put the way from the gaseous precursor to the film too far uphill, by a mean 1.6 to 1.9 eV a molecule (47% to 57% of the mean size). Their spread doesn't show this error, and how it's shared among the steps is unknown."], "members": [{"member": "CsCl-type RuSi(110)", "rev-vdW-DF2": 5.86, "r²SCAN+rVV10": 6.42, "optB88-vdW": 5.83, "RPBE": 7.61}, {"member": "Ru(0001)", "rev-vdW-DF2": 5.16, "r²SCAN+rVV10": 5.58, "optB88-vdW": 5.16, "RPBE": 7.29}, {"member": "Ru(10-11)", "rev-vdW-DF2": 4.4, "r²SCAN+rVV10": 4.79, "optB88-vdW": 4.44, "RPBE": 6.55}, {"member": "Ru(10-15)", "rev-vdW-DF2": 3.77, "r²SCAN+rVV10": 4.13, "optB88-vdW": 3.77, "RPBE": 5.9}, {"member": "RuAl(110)", "note": "In DFT 1 of its 5 starts didn't stay whole, and the lowest of those became Ru(CH3C(C)C(CH2)CH3)* + H*, so this minimum may be a high and short-lived one, whose energy is no guide to how strongly the face binds it.", "rev-vdW-DF2": 5.39, "r²SCAN+rVV10": 5.9, "optB88-vdW": 5.39, "RPBE": 7.49}], "agreement": {"margin": 0.05, "all methods but RPBE": {"on_each_member's_sign": {"agree": 5, "disagree": 0}, "on_each_pair's_order": {"agree": 10, "disagree": 0}}, "all methods": {"on_each_member's_sign": {"agree": 5, "disagree": 0}, "on_each_pair's_order": {"agree": 10, "disagree": 0}}, "r²SCAN+rVV10 against rev-vdW-DF2": {"on_each_member's_sign": {"agree": 5, "disagree": 0}, "on_each_pair's_order": {"agree": 10, "disagree": 0}, "mean_difference": 0.448, "mean_absolute_difference_as_percent_of_the_mean_size": 9.1, "mean_absolute_difference_in_changes_between_members_as_percent_of_their_mean_size": 10.1}, "optB88-vdW against rev-vdW-DF2": {"on_each_member's_sign": {"agree": 5, "disagree": 0}, "on_each_pair's_order": {"agree": 10, "disagree": 0}, "mean_difference": 0.002, "mean_absolute_difference_as_percent_of_the_mean_size": 0.3, "mean_absolute_difference_in_changes_between_members_as_percent_of_their_mean_size": 2.7}, "RPBE against rev-vdW-DF2": {"on_each_member's_sign": {"agree": 5, "disagree": 0}, "on_each_pair's_order": {"agree": 10, "disagree": 0}, "mean_difference": 2.05, "mean_absolute_difference_as_percent_of_the_mean_size": 41.7, "mean_absolute_difference_in_changes_between_members_as_percent_of_their_mean_size": 16.1}}}]}